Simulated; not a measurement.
{"formula": "EuCd2P2", "space_group": "P-3m1", "property": "the f ion's valence, multiplet and levels, and the gap that they leave", "method": {"name": "the Hubbard-I limit, starting from the crystal as relaxed in r²SCAN", "program": "Elk 10.2.4; Quantum ESPRESSO 7.5 for the free ion's tabulated level and orbital", "run_in": "PBEsol", "as_run": ["Hubbard-I limit, from all-electron PBEsol without spin in Elk, with Eu's 4f electrons held in its core. The model omits their mixing with the bands, and their crystal field. The count is changed on every Eu at once, so a dilute one's levels may differ."], "by_quantity": ["band gap: PBEsol with Hubbard-I f levels; probably, if the other bands' is wider than in PBEsol", "effective moment of the f ion: the free ion's multiplets, at 300 K", "valence of the f ion: Hubbard-I limit"], "in_general": "All-electron PBEsol holds the f electrons in the core. Half an electron more or fewer gives the energy to gain or lose one. The free ion's multiplets are added, scaled to the lanthanides' measured spectra and ionisation energies (NIST). Mixing, crystal field and relaxation are left out. The loss energy is within 0.4 eV of EuO's and Ce₂O₃'s measured gaps, the gain energy 1 eV under Eu₂O₃'s (arXiv:1203.6771, cond-mat/0503667). Elk gives the crystal's levels, Quantum ESPRESSO the free ion's level and orbital, and TRIQS its multiplets. Our own scripts integrate the orbital's repulsion, add these up and choose the valence.", "caveats": ["The f level, and any gap that it sets, moves by about 0.3 eV with the size of the sphere in which the f electrons are held."]}, "notes": ["Hubbard-I limit, from all-electron PBEsol without spin in Elk, with Eu's 4f electrons held in its core. The model omits their mixing with the bands, and their crystal field. The count is changed on every Eu at once, so a dilute one's levels may differ.", "The free ion's ground multiplet is ⁸S7/2, with g = 1.99 and a saturated moment of 7.0 μB, and the next lies 3.2 eV higher. Its effective moment at 300 K is 7.9 μB."], "values": {"f_ion's_valence_in_the_Hubbard-I_limit": 2, "energy_to_lift_an_f_electron_into_the_empty_bands_in_the_Hubbard-I_limit_in_eV": 1.4, "energy_to_bring_an_electron_from_the_filled_bands_into_the_f_shell_in_the_Hubbard-I_limit_in_eV": null, "gap_in_the_Hubbard-I_limit_where_it_is_zero_or_a_4f_level_sets_it_in_eV": "1.4 (probably, if the other bands' is wider than in PBEsol)", "PBEsol_gap_of_the_bands_other_than_f_at_the_valence_in_the_Hubbard-I_limit_in_eV": 0.6, "free_f_ion's_effective_moment_at_300_K_in_μB": 7.9}, "structure": {"cell": {"a": 4.335, "c": 7.112}, "sites": [["Eu", "1a", 0, 0, 0], ["Cd", "2d", "1/3", "2/3", 0.3618], ["P", "2d", "1/3", "2/3", 0.7532]], "relaxed_in": "r²SCAN", "starting_structure": "a calculated one from the Materials Project"}, "notes_on_the_results": {"notes": ["Eu is divalent here, with seven 4f electrons. For each Eu, it would cost 1.4 eV to lift one into the empty bands. The cost of adding one to a divalent ion is too high to be calculated.", "With divalent Eu, the other bands have a gap of 0.6 eV, which PBEsol usually makes 1 to 2 eV too small. Since the other bands' true gap is wider, the smallest is probably that from 4f to the empty bands, here 1.4 eV."], "on_the_method": {"caveats": ["Since the other bands' true gap is wider, the smallest is probably that from 4f to the empty bands, here 1.4 eV."]}}, "run_times": {"this_calculation": ["Elk, PBEsol all-electron ground state with f electrons in the core, 2 runs (5 atoms): 20 to 28 s each on 16 vCPUs."]}}